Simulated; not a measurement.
{"formula": "TiPt14Cu", "space_group": "P4/mmm", "property": "orbital make-up of the electronic states", "method": {"name": "r²SCAN, with Löwdin's projections of the states", "program": "our DFT code", "known_error": "In our tests on 61 crystals, our DFT code and VASP agreed within 0.05 eV on a centre and 1 point on a share nine times in ten, but another choice of orbitals often changes a share by 10 to 60% of itself, and typically moves a centre by 0.1 eV, or by 0.3 for an early metal's d and 0.7 for a metal's p."}, "notes": ["Our DFT code projects the states on free atoms' orbitals, made orthogonal by Löwdin's method, and our own script averages over energy, so counts and shares are approximate.", "A shell's centre is the mean energy of the middle 80% of its filled states, over all its element's atoms, and its marks are the means around their 10% and 90% points. Its count includes its share of the bonds, so a formally empty shell has one too.", "Energies are from the Fermi level, and states are counted down to −12 eV, or −17 for Ti 3d. A shell may have gaps between its marks, so its centre is a mean and needn't be a level. Weight in a distant band can pull a mark far out, and the centre too.", "Densities of states are of both spins, and are converged to about 5%, except beside narrow peaks and in dips. Those at the Fermi level are averaged over about 0.1 eV, so beside a steep edge they take in its tail.", "The rest of the states lies in shells that aren't named, such as most elements' outer s, or in no orbital, as between the atoms. Most metals' empty p shells aren't projected on, so their neighbours' counts and shares take in part of that weight.", "These states are calculated without spin–orbit coupling, which would split Pt 5d."], "structure": {"cell": {"a": 5.53, "c": 7.858}, "sites": [["Ti", "1a", 0, 0, 0], ["Pt", "1b", 0, 0, 0.5], ["Pt", "1d", 0.5, 0.5, 0.5], ["Pt", "2e", 0, 0.5, 0.5], ["Pt", "2f", 0, 0.5, 0], ["Pt", "8r", 0.2493, 0.2493, 0.242], ["Cu", "1c", 0.5, 0.5, 0]], "relaxed_in": "r²SCAN", "starting_structure": "a calculated one from the Alexandria database"}, "values": {"filled_shells": {"Ti 3d": {"electrons_per_atom": 2.7, "centre_eV": -3.08, "lower_mark_eV": -6.2, "upper_mark_eV": -0.7}, "Pt 5d": {"electrons_per_atom": 8.9, "centre_eV": -3.48, "lower_mark_eV": -6.1, "upper_mark_eV": -0.8}, "Cu 3d": {"electrons_per_atom": 9.7, "centre_eV": -2.31, "lower_mark_eV": -4.1, "upper_mark_eV": -0.9}}, "states_at_the_fermi_level_per_eV_per_atom": 1.14, "mean_states_per_eV_per_atom_in_ranges_from_the_fermi_level": {"−1.5 to 0 eV": 1.2, "−0.3 to 0 eV": 1.14, "0 to 0.3 eV": 0.98, "0 to 1.5 eV": 0.57}, "shares_at_the_fermi_level_percent": {"Pt 5d": 86, "Ti 3d": 3, "Cu 3d": 2, "the rest": 9}, "states_at_the_fermi_level_per_eV_per_atom_of_its_element": {"Ti 3d": 0.63, "Pt 5d": 1.12, "Cu 3d": 0.33}}, "ground_state": {"method": "r²SCAN", "program": "our DFT code", "energy_above_hull_meV_per_atom": 37, "magnetic_order": "none"}, "notes_on_the_results": {"notes": ["Within 1.5 eV of the Fermi level the density of states, per eV and atom and averaged over about 0.1 eV, is highest (1.36) at −1.40 eV. Within 1.5 eV of the Fermi level it is lowest (0.30) at +0.90 eV."]}, "run_times": {"this_property": ["Our DFT code, r²SCAN single point with density of states (16 atoms, 245 k-points, 1,296-point k-mesh for the density of states): 50 s on 16 vCPUs (Intel Xeon)."]}}